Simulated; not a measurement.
{"formula": "PuAlSiH", "space_group": "P-6m2", "property": "electric field gradients and quadrupole couplings", "method": {"name": "r²SCAN", "program": "dft", "known_error": "In our tests on 74 crystals, none a known magnet or with a U, 83 quadrupole couplings lay typically 10% from the measured ones, but small ones can be far off, and in four salts with nearly degenerate d orbitals Fe's Mössbauer splittings were mostly 1.6 to 3 times too large."}, "notes": ["The gradients are for atoms at rest. Vzz is the tensor's principal value of largest size. A coupling is the size of eQVzz/h, for the isotope's tabulated quadrupole moment Q (Stone, IAEA, INDC(NDS)-0833, 2021).", "Spin–orbit coupling is left out, which can move the gradients at and beside Pu. In our tests it moved some heavy elements' by next to nothing, and Bi's in Bi₂Se₃ by over half.", "The gradients are those of the magnetic state, whose order, uneven filling of the orbitals or slight distortion can give a site a gradient or an asymmetry that the structure's symmetry forbids. Where it makes a site's atoms differ, the largest is given. An NQR line leaves out the hyperfine field of that order, which would split it.", "Our tests had no ²H.", "The remaining notes are on the crystal's structure and ground state.", "A partly filled 5f shell has several states in r²SCAN, and a calculation can end in one that is up to 0.1 eV per atom above the lowest, with another gap and another ranking of the magnetic orders. In our tests, r²SCAN's volumes for metals with moments on plutonium ran from 6% too small to 10% too large.", "The ground state's moments on plutonium are the spins alone, without the orbital moments that spin–orbit coupling brings. The real moments on plutonium, and their order, may be quite different, and in many such metals they vanish.", "DFT can miss strong correlation in the 5f bands of plutonium, so the real states at the Fermi level may be quite different.", "r²SCAN can give a metal moments that are too large, or that the real one lacks, and can choose the wrong order."], "caution": "Some of these results are doubtful; see the notes after them.", "structure": {"cell": {"a": 4.173, "c": 4.154}, "sites": [["Pu", "1a", 0, 0, 0], ["Al", "1d", "1/3", "2/3", 0.5], ["Si", "1f", "2/3", "1/3", 0.5], ["H", "1c", "1/3", "2/3", 0]], "relaxed_in": "r²SCAN", "starting_structure": "a calculated one, made by putting other elements into a structure from the Materials Project or the Crystallography Open Database and relaxing it with the learned potential PET-OMat"}, "values": {"sites": {"Pu": {"Vzz_1e21_V_per_m2": null}, "Al": {"Vzz_1e21_V_per_m2": 2.44, "asymmetry": 0.04, "Vzz_axis": "along c (towards a neighbouring H)", "isotope": "27Al", "quadrupole_coupling_size_MHz": 8.64, "highest_NQR_line_MHz": 2.59}, "Si": {"Vzz_1e21_V_per_m2": -0.12, "asymmetry": 0.46}, "H": {"Vzz_1e21_V_per_m2": -0.07, "asymmetry": 0.42, "isotope": "2H", "quadrupole_coupling_size_MHz": 0.0046, "highest_NQR_line_MHz": 0.004}}}, "ground_state": {"method": "r²SCAN", "program": "dft", "energy_above_hull_meV_per_atom": 1, "magnetic_order": "antiferromagnetic"}, "notes_on_the_results": {"notes": ["In 10²¹ V/m², Vzz comes out as −15.7 (asymmetry 0.18) at Pu. That isn't given as a value, since the f shell may be partly filled, and this calculation can't be relied on for which of its orbitals are filled.", "By Löwdin's projections, Al's p orbital along the axis of Vzz holds 0.61 electrons, and the two across it 0.68 each on average. These counts move charge from anions to cations, so they compare only between sites with like neighbours, and to about 0.03 electron. In our tests an imbalance of under 0.2 electron followed the gradient poorly.", "At Si and H, a coarser mesh of k-points may change the gradient by up to a quarter, or by 0.04 × 10²¹ V/m² where it is small.", "The remaining notes are on the crystal's structure and ground state.", "In its magnetic order, a distortion shifts atoms by up to 0.01 Å, which is averaged out in the structure that is given.", "The ground state's bands, in r²SCAN, touch or overlap only slightly, and that functional can close a real gap.", "Spin–orbit coupling takes the ground state's density of states at the Fermi level from 0.07 to 0.15 per eV per atom."]}, "run_times": {"this_property": ["r²SCAN single point with electric field gradients, 2 runs (8 atoms, spin-polarised): 26 s (1,452 k-points) and 49 s (3,150 k-points) on 16 vCPUs (AMD EPYC).", "r²SCAN single point (8 atoms, 2,176 k-points, spin-polarised): 36 s on 16 vCPUs (AMD EPYC).", "Together these used 30 vCPU-minutes."]}}